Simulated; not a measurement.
{"formula": "Sr3ZrV2O9", "space_group": "C2", "property": "electronic permittivity and Born charges", "method": {"name": "HSE06 perturbation theory, with the ions held, on the structure from r²SCAN+U (U = 1 eV on V), in its magnetic order", "program": "dft", "known_error": "In our tests of HSE06 on 15 magnetic insulators, beside four in which it gave no value or didn't finish, the electronic permittivity was typically 6% from the measured one, and no crystal's mean error was much over 10%, except in two compounds of Eu, whose values were 20 and 51% too high."}, "notes": ["The indices and the reflectance, at normal incidence, hold well below the gap and above the vibrations, and the polarisability is by Clausius and Mossotti's relation. A single permittivity is a mean over directions, and the single index and the reflectance follow from the mean electronic permittivity. The principal indices are listed lowest first, and the birefringence is their spread.", "Tensors have x along a and y in the plane of a and b, and a Born tensor is that of the atom at its site's listed position, with a row for each direction of the field. An element's sites are numbered in the structure's order.", "The structure's stability wasn't tested in HSE06.", "The remaining notes are on the crystal's structure and ground state.", "r²SCAN+U can choose the wrong magnetic order, or give one to a crystal that really has none.", "A U can give moments to a compound with one d electron that really has none, as it does the metal SrVO₃, and VO₂, whose ions really pair.", "With a U, an order of the d orbitals can distort a crystal far more than it really does."], "caution": "Some of these results are doubtful; see the notes after them.", "structure": {"cell": {"a": 9.733, "b": 5.561, "c": 6.856, "beta": 90.95}, "sites": [["Sr", "2a", 0, 0, 0], ["Sr", "4c", 0.1658, 0.4996, 0.327], ["Zr", "2b", 0, 0.9988, 0.5], ["V", "4c", 0.1665, 0.4971, 0.8409], ["O", "2a", 0, 0.5125, 0], ["O", "4c", 0.0868, 0.2521, 0.6805], ["O", "4c", 0.0898, 0.7326, 0.6737], ["O", "4c", 0.1701, 0.9962, 0.3249], ["O", "4c", 0.2499, 0.2827, 0.0049]], "relaxed_in": "r²SCAN+U (U = 1 eV on V)", "starting_structure": "a calculated one from the Alexandria database"}, "values": {"electronic_permittivity": 4.97, "refractive_index": 2.23, "principal_refractive_indices": [2.208, 2.226, 2.25], "birefringence": 0.041, "reflectance_below_the_gap": 0.145, "electronic_polarisability_Å3_per_formula_unit": 25.2, "electronic_permittivity_tensor": [[4.93, 0, 0.08], [0, 4.96, 0], [0.08, 0, 5.01]], "born_charges_e": [{"site": "Sr1", "mean": 2.53, "tensor": [[2.61, 0, -0.05], [0, 2.66, 0], [0.09, 0, 2.32]]}, {"site": "Sr2", "mean": 2.56, "tensor": [[2.5, 0.06, 0.07], [0.06, 2.5, -0.15], [-0.01, 0.13, 2.67]]}, {"site": "Zr", "mean": 6.53, "tensor": [[6.27, 0, 0.13], [0, 6.43, 0], [0.17, 0, 6.89]]}, {"site": "V", "mean": 6.07, "tensor": [[6.01, -0.5, 0.36], [-0.55, 6.14, -0.81], [0.34, -0.63, 6.06]]}, {"site": "O1", "mean": -2.8, "tensor": [[-4.06, 0, 1.49], [0, -1.7, 0], [1.42, 0, -2.64]]}, {"site": "O2", "mean": -2.86, "tensor": [[-2.25, -0.87, -0.81], [-0.88, -3.38, -1.37], [-0.8, -1.32, -2.94]]}, {"site": "O3", "mean": -3.16, "tensor": [[-2.47, 0.96, -0.88], [1.02, -3.72, 1.52], [-0.94, 1.55, -3.3]]}, {"site": "O4", "mean": -2.86, "tensor": [[-3.81, -0.02, 1.4], [-0.01, -1.86, -0.01], [1.43, 0, -2.92]]}, {"site": "O5", "mean": -2.87, "tensor": [[-2.39, 1.05, -0.92], [1.0, -3.36, 1.35], [-0.85, 1.3, -2.86]]}]}, "ground_state": {"method": "r²SCAN+U", "program": "dft", "energy_above_hull_meV_per_atom": 20, "magnetic_order": "antiferromagnetic"}, "notes_on_the_results": {"notes": ["Where the gap without exact exchange is narrow or closed, as it is here, HSE06's electronic permittivity can be far off.", "The remaining notes are on the crystal's structure and ground state.", "The crystal's relaxation began in space group P-3m1 with 15 atoms in the primitive cell, and didn't keep that symmetry."]}, "run_times": {"this_property": ["HSE06 single point (30 atoms, 24 k-points, spin-polarised): 11 min on 16 vCPUs (AMD EPYC).", "HSE06 DFPT permittivity and Born charges with their ground state (30 atoms, 24 k-points, further k-points of its own for the field's response, spin-polarised): 33 min on 32 vCPUs (Intel Xeon).", "Together these used 20 vCPU-hours."]}}